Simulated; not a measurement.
{"formula": "Sr2BiV3O11", "space_group": "P-1", "property": "large polarons", "method": {"name": "r²SCAN, by Fröhlich's model and Feynman's solution of it, from the band masses, the Born charges and the vibrations at Γ", "program": "dft", "known_error": "In our tests on six simple semiconductors and halides, the electrons' coupling lay within 20% of the value that follows from measurements in five (listed by Devreese, arXiv:cond-mat/0004497) and was half of it in CuCl (whose measured phonon we took from memory), and holes, edges of d or f bands and compounds of Pb, Bi or Po weren't tested."}, "notes": ["Spin–orbit coupling is left out. Where an edge is made of the levels of Bi, other than s levels, it can change that carrier's mass severalfold, and the other values change with the mass.", "Masses are in electron masses, at the polar phonons' energy from each band edge, and α is the Fröhlich coupling. The model leaves out short-range forces, which can trap a carrier whatever its α.", "Here k is in the reciprocal vectors of the cell that is given."], "structure": {"cell": {"a": 6.984, "b": 7.009, "c": 10.225, "alpha": 98.87, "beta": 95.76, "gamma": 92.54}, "sites": [["Sr", "2i", 0.147, 0.2543, 0.4761], ["Sr", "2i", 0.1583, 0.6079, 0.8646], ["Bi", "2i", 0.3468, 0.076, 0.1406], ["V", "2i", 0.1392, 0.1114, 0.8351], ["V", "2i", 0.3423, 0.7634, 0.5391], ["V", "2i", 0.3683, 0.5769, 0.237], ["O", "2i", 0.0451, 0.0578, 0.2327], ["O", "2i", 0.084, 0.2584, 0.9726], ["O", "2i", 0.1634, 0.4655, 0.2633], ["O", "2i", 0.1861, 0.9139, 0.489], ["O", "2i", 0.2002, 0.2576, 0.7301], ["O", "2i", 0.1998, 0.6041, 0.5986], ["O", "2i", 0.3276, 0.7493, 0.1375], ["O", "2i", 0.3285, 0.9719, 0.8927], ["O", "2i", 0.4686, 0.1264, 0.3506], ["O", "2i", 0.4734, 0.6596, 0.4055], ["O", "2i", 0.4926, 0.4026, 0.1561]], "relaxed_in": "r²SCAN", "starting_structure": "a calculated one from the Materials Project"}, "values": {"electron_frohlich_coupling": 8.46, "electron_polaron_binding_meV": null, "electron_polaron_mass_m_e": null, "hole_frohlich_coupling": 7.8, "hole_polaron_binding_meV": null, "hole_polaron_mass_m_e": null, "mean_longitudinal_polar_phonon_meV": 47}, "ground_state": {"method": "r²SCAN", "program": "dft", "energy_above_hull_meV_per_atom": 0, "magnetic_order": "none"}, "notes_on_the_results": {"notes": ["ε∞ is 4.07 and ε₀ is 17.1, and 1/ε∞ − 1/ε₀, as a mean over directions, is 0.186. The longitudinal polar modes that screen most lie between 23 and 119 meV. One mean stands for them only roughly.", "Electrons, at the zone-boundary point k = (0.5, −0.5, 0): the conductivity mass is 4.6, and α uses ⟨√m⟩² = 6.3. Summed over the polar modes, α is 8.46, and with a mean phonon of 47 meV the length √(ħ/2mω) is 3.6 Å. The polaron is bound by 496 meV, and its mass is 450. With the band's anisotropy, the coupling adds to the polaron's mass, to first order, as α = 13.09 would in a round band. By direction and band, the masses run from about 1.6 to 30 or more, so one mass stands for them only roughly. The polaron's binding and mass count as no value, since so strongly coupled a carrier may well trap itself and hop, which a large polaron's model doesn't describe. Many carriers would lie further from the edge than the band was followed, so the conductivity mass and the polaron's mass are rough. At the zone-boundary point k = (0, 0.5, −0.5) the conduction bands are within 0.04 eV of this edge, which a parabola with that conductivity mass wouldn't be, so the electrons' values are rough.", "Holes, at the zone-boundary point k = (0, 0.5, −0.5): the conductivity mass is 5.5, and α uses ⟨√m⟩² = 5.4. Summed over the polar modes, α is 7.80, and with a mean phonon of 48 meV the length √(ħ/2mω) is 3.8 Å. The polaron is bound by 445 meV, and its mass is 250. With the band's anisotropy, the coupling adds to the polaron's mass, to first order, as α = 10.66 would in a round band. By direction and band, the masses run from about 1.7 to 16 or more, so one mass stands for them only roughly. The polaron's binding and mass count as no value, since so strongly coupled a carrier may well trap itself and hop, which a large polaron's model doesn't describe.", "Each band within 0.12 eV of an edge is calculated out to 0.4 Å⁻¹ from it, and interpolated smoothly between the calculated directions. The conductivity mass is from the carriers' mean squared speed in those bands, by Boltzmann's weights. Their kT is set to two fifths of the phonons' energy, so that a parabolic band's current would be carried at that energy.", "For the coupling and the range of masses, a band is taken as a parabola in each direction, which understates α and the polaron's mass where it flattens further out. Where it doesn't reach the phonons' energy, the parabola is fitted where it comes nearest to that, and is rough. In the coupling, a split-off band counts by its Boltzmann factor at 300 K, or is left out if it's over 0.04 eV away and flat in some direction. A polaron's mass is the conductivity mass times the factor that Feynman's whole solution gives for the ellipsoid that best fits its band.", "The remaining notes are on the crystal's structure and ground state.", "Without spin–orbit coupling, a wide gap in r²SCAN of an oxide of Bi is typically within about 10% of the measured edge of absorption."]}, "run_times": {"this_property": ["r²SCAN DFPT Γ-point phonons, permittivity and Born charges with their ground state (34 atoms, 24 k-points, further k-points of its own for the field's response): 2.3 min on 16 vCPUs (Intel Xeon).", "r²SCAN single point with band energies, 2 runs (34 atoms, 24 k-points, bands at 189 k-points): 30 to 58 s each on 16 vCPUs.", "Together these used 60 vCPU-minutes."]}}